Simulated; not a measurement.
{"material": "amorphous SiO₂/largely crystalline HfO₂ with an oxide layer of 75% Nb and 25% Ga", "family": "dipole layers between amorphous silica and largely crystalline hafnia", "design": {"dopant": "Ga", "codopant": "Nb", "share": 75}, "added_cations_1e14_per_cm2": {"Ga": 1.81, "Nb": 5.44}, "method": "Learned potentials made this structure. NEP89 quenched the two films, and PET-MAD relaxed them, and then, with every mass set to 25 u, melted the middle of the stack at 5000 K, held it at 3200 K for 4.5 ps, cooled it to 1400 K in 9 ps and then to 100 K, and relaxed it. r²SCAN at 500 eV (PAW, Γ point, dipole correction) then relaxed it for up to 12 steps, towards 0.12 eV/Å. Atoms tagged 0 stayed where the potentials put them, and those tagged 2 moved as one body. The undoped stacks' and crystalline oxides' values were calculated beforehand in the DFT code, with the same PAW files. A threshold shift is the vacuum step of a blank, which is the same stack with a layer of HfO₂, less this stack's.", "check_against_measurements": "This method missed its check: for six elements, differences between mean shifts were 0.32 V off, where 0.25 was allowed and predicting no change gives 0.44. That supports a large change's direction, and not its size. The other quantities are unchecked. No measured shift was compared for Ga. No measured shift was compared for Nb.", "limits": "There is no silicon channel, gate metal or fixed charge, and the layer was put at the interface by hand. The potentials have no explicit long-range electrostatics. PET-MAD's energies favour large dipoles more than r²SCAN's do, so it probably exaggerates differences between layers. The slab's free faces can set its gap. The melt's height is fixed by an assumed volume for each oxide, which the added thickness mostly repeats.", "note": "This is one small glass. Its step scatters from glass to glass by 0.6 to 1.2 V, depending on the layer, so only the mean of many is a prediction. A state's shares are as the DFT code divides it among the atoms, and another division would give other shares.", "zero_of_the_shifts": "The blank only adds HfO₂ to HfO₂, which should shift nothing, yet its vacuum step lies 0.26 ± 0.05 V from that of the stack with no layer, for an unknown cause. So the zero of these shifts is unsure by about that much, and those from the blank were mostly more negative than the measured ones. This layer's mean shift is negative from the blank and positive from the stack with no layer, so the calculation doesn't show which way it moves a threshold.", "threshold_shift_of_all_cells_V": {"mean": -0.053, "standard_error": 0.064, "cells": 125, "mean_from_the_stack_with_no_layer": 0.201}, "r2SCAN": {"vacuum_step_hafnia_less_silica_eV": -1.901, "slab_gap_eV": 2.927, "highest_filled_state_shares": {"Si": 0.0, "O": 0.96, "Hf": 0.04, "Nb": 0.0, "Ga": 0.0}, "lowest_empty_state_shares": {"Si": 0.0, "O": 0.31, "Hf": 0.03, "Nb": 0.65, "Ga": 0.0}, "threshold_shift_V": 0.285, "largest_force_left_eV_per_angstrom": 0.088, "dopants": {"Ga": {"effective_coordination_number": 3.8, "oxygen_bond_angstrom": 1.822, "share_of_its_oxygens_on_Si": 0.25, "share_of_its_oxygens_on_Hf": 0.75}, "Nb": {"effective_coordination_number": 4.84, "oxygen_bond_angstrom": 1.925, "share_of_its_oxygens_on_Si": 0.12, "share_of_its_oxygens_on_Hf": 0.76}}, "Si_O_Si_bridges": 43, "oxygens_on_one_Si": 10, "O_O_bonds": 0}, "structure_from_the_learned_potentials": {"cell_angstrom": [10.5, 10.5, 29.0], "elements": "Si O Si O O O O O O Si O O O O Si Si O Si O Si O O O O Si O Si Si O O Si O O Si Si Si O O O Si O Si O O O Si Si Si Si O O O O O O O O O O O Si Si O O Si O O Si O O O O Hf O O O O O O O O O O O Hf Hf Hf O Hf O O O O O Hf Hf O O Hf O Hf O O O Hf O O O O Hf Hf O O Hf O O O O Hf Hf O O Hf Hf O O Hf O O Hf O O O Hf Hf O O O Hf O Hf O Hf O O Nb O Nb O O O Nb O O Nb O Nb O O O Nb O O O O O O O Ga Ga", "tags": "11101010110010101110000110000110000010011010110111100110111000100001110011112122211211121222111221212222121122212221211121121112211112211221222211111111111111111111111111", "positions_angstrom": [[4.678, 10.291, 12.55], [10.399, 0.954, 10.087], [1.084, 1.016, 14.174], [9.895, 1.526, 5.932], [5.075, 0.205, 14.092], [2.95, 8.216, 5.21], [8.735, 2.853, 17.64], [3.954, 6.67, 8.635], [9.232, 5.135, 15.373], [9.813, 0.898, 11.627], [7.539, 0.433, 5.164], [5.524, 9.154, 5.135], [1.606, 7.584, 11.665], [8.316, 4.594, 7.576], [7.499, 9.548, 11.182], [4.426, 3.384, 8.458], [3.305, 3.548, 12.188], [7.194, 4.758, 8.704], [2.048, 2.299, 10.238], [0.412, 2.685, 6.475], [1.203, 8.597, 7.121], [1.874, 0.763, 8.099], [1.94, 2.366, 6.059], [7.104, 6.358, 9.008], [6.392, 7.074, 10.272], [10.326, 4.081, 5.91], [7.068, 9.426, 5.605], [8.041, 10.284, 8.205], [0.317, 2.795, 8.104], [5.411, 8.319, 9.799], [2.709, 3.664, 13.729], [9.375, 7.399, 7.155], [2.1, 6.208, 6.704], [9.219, 7.242, 5.538], [4.06, 9.236, 5.864], [2.875, 1.327, 6.909], [2.146, 2.238, 14.189], [3.12, 4.274, 8.129], [8.546, 5.795, 5.213], [2.799, 7.625, 12.787], [6.143, 10.079, 11.899], [1.636, 7.568, 5.931], [7.49, 7.931, 11.137], [5.764, 4.244, 8.104], [7.716, 3.891, 9.935], [3.442, 2.366, 11.058], [8.265, 1.59, 6.04], [4.114, 8.236, 8.856], [1.52, 7.658, 10.059], [4.552, 2.893, 10.002], [7.535, 10.221, 9.704], [0.289, 7.352, 5.005], [3.415, 0.221, 5.866], [7.436, 10.244, 15.94], [2.74, 8.668, 9.614], [9.588, 9.929, 7.869], [5.663, 5.896, 11.062], [3.879, 0.967, 11.755], [8.862, 10.09, 11.86], [7.849, 1.303, 7.619], [10.303, 8.498, 7.919], [2.657, 5.803, 8.179], [1.609, 6.174, 9.363], [7.112, 9.356, 7.237], [8.732, 4.411, 6.032], [4.313, 8.902, 7.416], [8.168, 8.371, 5.004], [0.997, 1.7, 9.142], [3.668, 7.927, 17.851], [0.104, 8.215, 9.495], [4.19, 2.051, 7.555], [7.878, 3.098, 5.539], [2.27, 1.526, 19.837], [6.021, 0.723, 17.999], [1.268, 6.048, 16.565], [7.002, 5.871, 13.373], [0.739, 4.342, 23.995], [4.088, 10.267, 16.531], [4.241, 4.343, 23.995], [0.74, 9.592, 23.996], [9.492, 1.933, 21.986], [1.092, 1.228, 17.968], [7.605, 3.26, 20.194], [7.74, 9.591, 23.995], [2.275, 4.512, 17.769], [5.26, 5.049, 12.8], [4.545, 9.916, 18.552], [4.242, 9.591, 23.996], [2.725, 8.817, 15.751], [5.991, 9.908, 22.176], [5.989, 1.935, 21.986], [9.492, 9.908, 22.175], [6.51, 6.11, 18.218], [4.325, 1.084, 20.07], [0.508, 6.068, 14.73], [2.49, 8.441, 23.566], [4.237, 7.151, 23.933], [2.583, 9.97, 19.085], [9.492, 3.192, 23.568], [3.702, 8.992, 12.645], [4.241, 5.776, 22.465], [7.743, 4.342, 23.996], [7.743, 7.15, 23.936], [4.242, 1.901, 23.943], [6.329, 1.901, 19.732], [2.49, 4.66, 22.177], [6.02, 3.432, 18.152], [6.099, 3.275, 12.478], [9.492, 4.656, 22.173], [5.991, 3.191, 23.569], [9.492, 8.44, 23.567], [7.606, 5.899, 20.414], [0.741, 7.15, 23.94], [4.242, 0.529, 22.47], [2.485, 7.187, 21.982], [4.36, 6.212, 20.268], [0.742, 1.901, 23.942], [0.816, 3.562, 16.704], [9.319, 9.795, 20.017], [7.842, 4.583, 18.802], [2.493, 1.939, 21.988], [6.017, 8.535, 17.848], [0.186, 6.899, 18.087], [2.491, 3.193, 23.57], [3.498, 2.996, 17.024], [0.543, 0.536, 20.385], [3.003, 7.582, 19.853], [5.992, 4.659, 22.178], [5.992, 7.184, 21.984], [6.238, 7.249, 19.862], [2.144, 3.376, 19.377], [1.469, 4.699, 13.766], [7.698, 0.484, 20.334], [7.742, 0.526, 22.468], [0.74, 5.778, 22.466], [1.824, 6.126, 19.112], [4.034, 5.423, 17.203], [7.741, 1.9, 23.938], [0.742, 0.528, 22.469], [4.73, 8.736, 20.165], [7.743, 5.775, 22.466], [9.494, 7.184, 21.984], [5.991, 8.441, 23.566], [2.492, 9.912, 22.179], [9.645, 5.373, 18.587], [5.75, 0.54, 15.818], [9.485, 7.259, 14.017], [10.24, 2.149, 16.912], [0.552, 0.777, 12.67], [9.197, 7.668, 16.879], [7.978, 8.453, 19.296], [5.254, 6.923, 16.738], [1.929, 7.606, 14.214], [6.103, 5.325, 15.809], [7.93, 8.909, 17.296], [4.394, 7.701, 15.317], [8.025, 6.416, 14.777], [9.364, 10.241, 17.987], [3.711, 6.34, 12.788], [8.971, 2.218, 11.971], [5.09, 3.775, 16.511], [6.03, 2.33, 15.599], [1.906, 10.276, 14.748], [10.306, 1.355, 15.177], [1.151, 8.629, 16.917], [0.369, 8.464, 19.461], [6.999, 7.698, 15.83], [4.06, 4.128, 14.514], [0.924, 9.883, 18.187], [7.508, 3.071, 11.467]]}, "structure_after_r2SCAN": {"cell_angstrom": [10.5, 10.5, 29.0], "elements": "Si O Si O O O O O O Si O O O O Si Si O Si O Si O O O O Si O Si Si O O Si O O Si Si Si O O O Si O Si O O O Si Si Si Si O O O O O O O O O O O Si Si O O Si O O Si O O O O Hf O O O O O O O O O O O Hf Hf Hf O Hf O O O O O Hf Hf O O Hf O Hf O O O Hf O O O O Hf Hf O O Hf O O O O Hf Hf O O Hf Hf O O Hf O O Hf O O O Hf Hf O O O Hf O Hf O Hf O O Nb O Nb O O O Nb O O Nb O Nb O O O Nb O O O O O O O Ga Ga", "tags": "11101010110010101110000110000110000010011010110111100110111000100001110011112122211211121222111221212222121122212221211121121112211112211221222211111111111111111111111111", "positions_angstrom": [[4.659, 10.45, 12.559], [10.396, 0.98, 10.105], [0.953, 1.303, 14.193], [9.895, 1.526, 5.932], [5.079, 0.404, 14.084], [2.95, 8.216, 5.21], [8.653, 3.258, 17.67], [3.954, 6.67, 8.635], [9.134, 5.457, 15.416], [9.743, 0.97, 11.617], [7.539, 0.433, 5.164], [5.524, 9.154, 5.135], [1.589, 7.66, 11.68], [8.316, 4.594, 7.576], [7.463, 9.604, 11.182], [4.426, 3.384, 8.458], [3.22, 3.747, 12.157], [7.18, 4.81, 8.682], [2.028, 2.356, 10.238], [0.412, 2.685, 6.475], [1.203, 8.597, 7.121], [1.874, 0.763, 8.099], [1.94, 2.366, 6.059], [7.068, 6.416, 8.964], [6.374, 7.134, 10.236], [10.326, 4.081, 5.91], [7.068, 9.426, 5.605], [8.041, 10.284, 8.205], [0.317, 2.795, 8.104], [5.383, 8.368, 9.79], [2.611, 3.93, 13.693], [9.375, 7.399, 7.155], [2.1, 6.208, 6.704], [9.219, 7.242, 5.538], [4.06, 9.236, 5.864], [2.875, 1.327, 6.909], [2.008, 2.524, 14.155], [3.12, 4.274, 8.129], [8.546, 5.795, 5.213], [2.759, 7.819, 12.814], [6.099, 10.15, 11.89], [1.636, 7.568, 5.931], [7.457, 7.986, 11.128], [5.764, 4.244, 8.104], [7.685, 4.022, 9.971], [3.398, 2.512, 11.077], [8.265, 1.59, 6.04], [4.092, 8.24, 8.847], [1.507, 7.667, 10.066], [4.538, 2.966, 10.023], [7.52, 10.251, 9.7], [0.289, 7.352, 5.005], [3.415, 0.221, 5.866], [7.382, 10.603, 15.957], [2.721, 8.672, 9.602], [9.588, 9.929, 7.869], [5.63, 5.968, 11.039], [3.87, 1.152, 11.814], [8.822, 10.143, 11.875], [7.849, 1.303, 7.619], [10.303, 8.498, 7.919], [2.657, 5.803, 8.179], [1.623, 6.179, 9.382], [7.112, 9.356, 7.237], [8.732, 4.411, 6.032], [4.313, 8.902, 7.416], [8.168, 8.371, 5.004], [0.997, 1.711, 9.144], [3.593, 8.308, 17.862], [0.089, 8.206, 9.494], [4.19, 2.051, 7.555], [7.878, 3.098, 5.539], [2.169, 1.958, 19.844], [5.937, 1.108, 17.997], [1.148, 6.433, 16.568], [6.931, 6.088, 13.392], [0.64, 4.81, 24.023], [4.004, 10.624, 16.523], [4.142, 4.81, 24.023], [0.641, 10.059, 24.024], [9.393, 2.401, 22.014], [1.007, 1.645, 17.98], [7.483, 3.683, 20.212], [7.642, 10.058, 24.023], [2.156, 4.902, 17.779], [5.221, 5.221, 12.802], [4.449, 10.33, 18.556], [4.143, 10.059, 24.023], [2.631, 9.139, 15.762], [5.892, 10.376, 22.204], [5.89, 2.403, 22.014], [9.393, 10.376, 22.203], [6.379, 6.499, 18.26], [4.228, 1.526, 20.073], [0.415, 6.355, 14.728], [2.391, 8.908, 23.594], [4.138, 7.618, 23.961], [2.491, 10.385, 19.096], [9.393, 3.659, 23.596], [3.622, 9.207, 12.669], [4.142, 6.244, 22.493], [7.644, 4.809, 24.024], [7.644, 7.617, 23.964], [4.143, 2.369, 23.97], [6.238, 2.307, 19.73], [2.392, 5.128, 22.205], [5.934, 3.815, 18.131], [6.055, 3.434, 12.538], [9.393, 5.123, 22.201], [5.892, 3.658, 23.597], [9.393, 8.908, 23.595], [7.511, 6.336, 20.437], [0.642, 7.617, 23.968], [4.144, 0.997, 22.498], [2.386, 7.654, 22.01], [4.255, 6.642, 20.31], [0.643, 2.368, 23.969], [0.713, 3.944, 16.69], [9.234, 10.221, 20.05], [7.736, 4.997, 18.824], [2.394, 2.406, 22.015], [5.926, 8.932, 17.845], [0.106, 7.316, 18.115], [2.392, 3.66, 23.598], [3.384, 3.371, 17.098], [0.453, 0.962, 20.411], [2.9, 8.009, 19.873], [5.893, 5.126, 22.205], [5.893, 7.652, 22.012], [6.139, 7.668, 19.885], [1.97, 3.806, 19.41], [1.396, 5.003, 13.748], [7.612, 0.913, 20.358], [7.643, 0.994, 22.496], [0.642, 6.246, 22.494], [1.742, 6.545, 19.116], [3.914, 5.8, 17.171], [7.642, 2.367, 23.966], [0.644, 0.996, 22.497], [4.634, 9.162, 20.166], [7.644, 6.243, 22.494], [9.395, 7.651, 22.012], [5.892, 8.909, 23.593], [2.393, 10.38, 22.206], [9.531, 5.805, 18.597], [5.67, 0.86, 15.804], [9.389, 7.535, 14.016], [10.135, 2.528, 16.922], [0.443, 0.948, 12.709], [9.144, 8.1, 16.898], [7.885, 8.882, 19.322], [5.161, 7.305, 16.751], [1.879, 7.87, 14.236], [5.996, 5.676, 15.826], [7.846, 9.297, 17.314], [4.345, 8.085, 15.32], [7.921, 6.71, 14.785], [9.29, 10.659, 18.021], [3.727, 6.573, 12.85], [8.846, 2.261, 11.91], [4.962, 4.136, 16.511], [5.865, 2.65, 15.595], [1.793, 10.589, 14.8], [10.197, 1.7, 15.196], [1.087, 9.008, 16.969], [0.283, 8.882, 19.495], [6.943, 8.016, 15.872], [3.957, 4.365, 14.507], [0.83, 10.298, 18.199], [7.412, 3.183, 11.471]]}, "run_times": ["melt and quench of 2 cells with the learned potential PET-MAD, 64 runs (170 atoms): 2,083 to 6,668 s each on 4 vCPUs (AMD EPYC, Intel Xeon).", "r²SCAN relaxation, 128 runs (170 atoms): 102 to 1,479 s each on 16 vCPUs (AMD EPYC, Intel Xeon).", "HSE06 single point, 4 runs (170 atoms): 487 to 857 s each on 16 vCPUs (AMD EPYC, Intel Xeon)."]}